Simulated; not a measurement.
{"formula": "Ba2TiS4", "space_group": "I4/mmm", "property": "electric field gradients and quadrupole couplings", "method": {"name": "r²SCAN+rVV10", "program": "dft", "known_error": "In our tests on 74 crystals, 83 quadrupole couplings of various elements lay typically 10% from the measured ones, and within 25% four times in five, though small ones can be far off."}, "notes": ["The gradients are for atoms at rest. Vzz is the tensor's principal value of largest size. A coupling is the size of eQVzz/h, for the isotope's tabulated quadrupole moment Q (Stone, IAEA, INDC(NDS)-0833, 2021). A site's number counts its element's sites in the structure's order."], "caution": "The crystal's structure or ground state is in some doubt; see the notes after the results.", "values": {"sites": {"Ba": {"Vzz_1e21_V_per_m2": -2.11, "asymmetry": 0.0, "isotope": "137Ba", "quadrupole_coupling_size_MHz": 12.0, "highest_NQR_line_MHz": 6.01}, "Ti": {"Vzz_1e21_V_per_m2": -0.26, "asymmetry": 0.0, "Vzz_axis": "along c (towards a neighbouring S)", "isotope": "49Ti", "quadrupole_coupling_size_MHz": 1.55, "highest_NQR_line_MHz": 0.332}, "S1": {"Vzz_1e21_V_per_m2": 3.53, "asymmetry": 0.23, "isotope": "33S", "quadrupole_coupling_size_MHz": 5.93, "highest_NQR_line_MHz": 2.99}, "S2": {"Vzz_1e21_V_per_m2": 2.39, "asymmetry": 0.0, "isotope": "33S", "quadrupole_coupling_size_MHz": 4.01, "highest_NQR_line_MHz": 2.0}}}, "structure": {"cell": {"a": 4.749, "c": 15.67}, "sites": [["Ba", "4e", 0, 0, 0.3576], ["Ti", "2a", 0, 0, 0], ["S", "4c", 0, 0.5, 0], ["S", "4e", 0, 0, 0.1591]], "relaxed_in": "r²SCAN+rVV10", "starting_structure": "a calculated one from the Alexandria database"}, "ground_state": {"method": "r²SCAN+rVV10", "program": "dft", "energy_above_hull_meV_per_atom": 18, "magnetic_order": "none"}, "notes_on_the_results": {"notes": ["The remaining notes are on the crystal's structure and ground state.", "The crystal lies 18 meV per atom above another structure of this formula, a measured one (COD 1530516) in space group Pnma.", "In r²SCAN+rVV10, a gap as narrow as this crystal's is often half the real one, or less."]}, "run_times": {"this_property": ["r²SCAN+rVV10 single point with electric field gradients (7 atoms, 243 k-points): 9 s on 4 vCPUs (AMD EPYC)."]}}